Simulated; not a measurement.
{"series": "A vacancy on O's site in BeO, at each charge, as a scatterer of heat", "what_changes": "the charge", "about": "These values are gathered from the members' own records, and the series may have further members that aren't given here. A pair of members is compared in the methods that have both. The methods disagree on it if two put it in opposite orders, each by more than any stated margin, and it's otherwise too close to tell if one is within that margin. Signs are counted likewise. A percentage is null where the mean size is within the margin. Agreement between methods doesn't show that they're right.", "quantities": [{"quantity": "the thermal resistivity that 1e20 defects per cm³ add at 300 K, in m K/kW", "methods_and_checks": ["Each value is from VASP's force constants in that method, our T-matrix for one defect, and phono3py's Boltzmann equation, with our own sum over the three lowest branches. HSE06 and PBEsol take part of their force constants from r²SCAN, so the three aren't independent. Scattering by free carriers is left out, and for dopants that give them the measured added resistivity is typically four times r²SCAN's. For other impurities r²SCAN's is typically off by a factor of 1.6, either way. Both missed our pass mark of 1.5. Defects nearly always lower the conductivity, so the tally of signs says little here."], "members": [{"member": "a charge of +2", "r²SCAN": 3.71, "HSE06": 3.46, "PBEsol": 3.46}, {"member": "a charge of 0", "r²SCAN": 1.66, "HSE06": 1.5, "PBEsol": 1.46}], "agreement": {"all methods": {"on_each_member's_sign": {"agree": 2, "disagree": 0}, "on_each_pair's_order": {"agree": 1, "disagree": 0}}, "HSE06 against r²SCAN": {"on_each_member's_sign": {"agree": 2, "disagree": 0}, "on_each_pair's_order": {"agree": 1, "disagree": 0}, "mean_difference": -0.205, "mean_absolute_difference_as_percent_of_the_mean_size": 7.6, "mean_absolute_difference_in_changes_between_members_as_percent_of_their_mean_size": 4.4}, "PBEsol against r²SCAN": {"on_each_member's_sign": {"agree": 2, "disagree": 0}, "on_each_pair's_order": {"agree": 1, "disagree": 0}, "mean_difference": -0.225, "mean_absolute_difference_as_percent_of_the_mean_size": 8.4, "mean_absolute_difference_in_changes_between_members_as_percent_of_their_mean_size": 2.4}}}, {"quantity": "the fall in the conductivity, as a mean over directions, at 300 K with 1e20 defects per cm³, in per cent", "methods_and_checks": ["Each value is from VASP's force constants in that method, our T-matrix for one defect, and phono3py's Boltzmann equation, with our own sum over the three lowest branches. HSE06 and PBEsol take part of their force constants from r²SCAN, so the three aren't independent. Scattering by free carriers is left out, and for dopants that give them the measured added resistivity is typically four times r²SCAN's. For other impurities r²SCAN's is typically off by a factor of 1.6, either way. Both missed our pass mark of 1.5. Defects nearly always lower the conductivity, so the tally of signs says little here."], "members": [{"member": "a charge of +2", "r²SCAN": 56.4, "HSE06": 56.7, "PBEsol": 55.9}, {"member": "a charge of 0", "r²SCAN": 36.6, "HSE06": 36.1, "PBEsol": 34.8}], "agreement": {"margin": 1.0, "all methods": {"on_each_member's_sign": {"agree": 2, "disagree": 0}, "on_each_pair's_order": {"agree": 1, "disagree": 0}}, "HSE06 against r²SCAN": {"on_each_member's_sign": {"agree": 2, "disagree": 0}, "on_each_pair's_order": {"agree": 1, "disagree": 0}, "mean_difference": -0.1, "mean_absolute_difference_as_percent_of_the_mean_size": 0.9, "mean_absolute_difference_in_changes_between_members_as_percent_of_their_mean_size": 4.0}, "PBEsol against r²SCAN": {"on_each_member's_sign": {"agree": 2, "disagree": 0}, "on_each_pair's_order": {"agree": 1, "disagree": 0}, "mean_difference": -1.15, "mean_absolute_difference_as_percent_of_the_mean_size": 2.5, "mean_absolute_difference_in_changes_between_members_as_percent_of_their_mean_size": 6.6}}}]}